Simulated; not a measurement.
{"formula": "Ni3PtSi4", "space_group": "Pm", "property": "surface energy and work function", "of": {"face": "(1 0 0)", "terminations": ["Si, with NiPt at 0.98 Å, Si at 1.97 Å and Si at 2.69 Å beneath it as cut", "Si, with 2 Ni at 0.84 Å beneath it as cut"]}, "method": {"name": "r²SCAN on a slab", "program": "dft", "known_error": "In our r²SCAN tests, work functions were 0.2 eV too low on average and up to 0.7 (37 faces of 16 crystals), and five elements' mean surface energies within 21% of measurement; compounds' are untested."}, "notes": ["The slab has no spin, so any moment that Ni would take up at the face is left out.", "The surface stress is rough: in our test on one face of a metal, it went from 0.8 to 1.9 N/m with the mesh and the thickness.", "The cut breaks 20.5 Ni–Si (2.30 to 2.39 Å), 10.3 Pt–Si (2.52 Å), 5.1 Ni–Ni (2.66 Å) and 5.1 Ni–Pt (2.71 Å) bonds per nm², for the two new faces together.", "The slab's two sides differ, so its energy and stress are their means, and any pair of numbers is in the order of the terminations.", "The slab is bare and stoichiometric. A learned potential (PET-OMat) chose its cut and starting positions, from which r²SCAN relaxed it, with its middle held. A reconstruction may have been missed, and no other thickness was tried.", "The values leave out spin–orbit coupling."], "values": {"mean_surface_energy_J_per_m2": 2.16, "work_function_eV": [5.0, 4.84], "mean_tensile_surface_stress_averaged_over_directions_N_per_m": 2.2, "outer_atoms_move_out_from_slab_middle_A": [{"Si": -0.15}, {"Si": -0.11}]}, "structure": {"cell": {"a": 5.222, "b": 3.413, "c": 5.712, "beta": 90.22}, "sites": [["Ni", "1a", 0, 0, 0], ["Ni", "1a", 0.4937, 0, 0.8878], ["Ni", "1b", 0.5074, 0.5, 0.5102], ["Pt", "1b", 0.007, 0.5, 0.3851], ["Si", "1a", 0.3389, 0, 0.2704], ["Si", "1a", 0.8146, 0, 0.6292], ["Si", "1b", 0.1911, 0.5, 0.7905], ["Si", "1b", 0.6756, 0.5, 0.1011]], "relaxed_in": "r²SCAN", "starting_structure": "a guess, made by putting other elements into another crystal's structure, and relaxing or resizing it with learned potentials", "slab": {"atoms": 24, "thickness_A": 15.7, "surface_cell": {"a": 3.41, "b": 5.71, "gamma": 90.0}}}, "ground_state": {"method": "r²SCAN", "program": "dft", "energy_above_hull_meV_per_atom": 8, "magnetic_order": "none"}, "notes_on_the_results": {"notes": ["Another cut of this face gives 2.16 J/m², as the mean of its two sides."]}, "run_times": {"this_property": ["The learned potential PET-OMat, first guess at the structure, which DFT may not use (8 atoms): 10 s on 4 vCPUs (AMD EPYC).", "The learned potential PET-OMat, screening and relaxations of candidate slabs, 3 runs (at most 112 atoms): from 46 s (1 face) to 3.9 min (15 faces) on 16 vCPUs (AMD EPYC), summing to 5.7 min.", "r²SCAN relaxation in a fixed cell, 5 runs (cell with vacuum): from 40 s (24 atoms, 77 k-points, 5 steps) to 2.3 min (48 atoms, 42 k-points, 8 steps) on 16 vCPUs (AMD EPYC), summing to 7.0 min.", "r²SCAN single point, 8 runs: from 27 s (8 atoms, 2,080 k-points) to 3.4 min (48 atoms, 88 k-points, cell with vacuum) on 16 vCPUs (AMD EPYC), summing to 11 min.", "Together these used 6.3 vCPU-hours.", "These runs were for 5 cuts of its faces together."]}}